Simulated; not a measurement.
{"formula": "Cs4HfTe4", "space_group": "I-42m", "property": "electric field gradients and quadrupole couplings", "method": {"name": "r²SCAN+rVV10", "program": "dft", "known_error": "In our tests on 74 crystals, 83 quadrupole couplings of various elements lay typically 10% from the measured ones, and within 25% four times in five, though small ones can be far off."}, "notes": ["The gradients are for atoms at rest. Vzz is the tensor's principal value of largest size. A coupling is the size of eQVzz/h, for the isotope's tabulated quadrupole moment Q (Stone, IAEA, INDC(NDS)-0833, 2021).", "Spin–orbit coupling is left out, which can move the gradients at and beside Hf and Te. In our tests it moved some heavy elements' by next to nothing, and Bi's in Bi₂Se₃ by over half.", "The remaining notes are on the crystal's structure and ground state.", "The gap in r²SCAN+rVV10 is typically 20 to 30% too narrow, by our tests.", "With spin–orbit coupling a gap in r²SCAN+rVV10 is usually too narrow, so it needn't be nearer the real one than the gap without."], "values": {"sites": {"Cs": {"Vzz_1e21_V_per_m2": 4.53, "asymmetry": 0.06, "Vzz_axis": "at 77° to its shortest bond (to Te)", "isotope": "133Cs", "quadrupole_coupling_size_MHz": 0.376, "highest_NQR_line_MHz": 0.08}, "Hf": {"Vzz_1e21_V_per_m2": -0.74, "asymmetry": 0.0, "isotope": "177Hf", "quadrupole_coupling_size_MHz": 60.7, "highest_NQR_line_MHz": 13.0}, "Te": {"Vzz_1e21_V_per_m2": 2.08, "asymmetry": 0.04}}}, "structure": {"cell": {"a": 7.672, "c": 15.241}, "sites": [["Cs", "8i", 0.1961, 0.1961, 0.3574], ["Hf", "2a", 0, 0, 0], ["Te", "8i", 0.203, 0.203, 0.1049]], "relaxed_in": "r²SCAN+rVV10", "starting_structure": "a calculated one from the Alexandria database"}, "ground_state": {"method": "r²SCAN+rVV10", "program": "dft", "energy_above_hull_meV_per_atom": 32, "magnetic_order": "none"}, "notes_on_the_results": {"notes": ["Among the atoms of Cs, Vzz lies along 4 different directions.", "The remaining notes are on the crystal's structure and ground state.", "The crystal lies 32 meV per atom above another structure of this formula, one built by analogy with a form of Cs₄HfO₄, in space group P2_1/c."]}, "run_times": {"this_property": ["r²SCAN+rVV10 single point with electric field gradients (9 atoms, 5×5×5 k-mesh): 61 s on 4 vCPUs (Intel Xeon)."]}}